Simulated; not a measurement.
{"formula": "Au3Sn2Ge", "space_group": "Cmc2_1", "property": "optical response and colour of a metal", "method": {"name": "r²SCAN", "program": "dft", "known_error": "In our tests on 21 metals, its reflectance near 633 nm missed the measured one by 4 percentage points in the median, but by 19 to 28 in copper, TiN and AuAl₂, and in an earlier test by 38 in VN."}, "notes": ["The spectrum is that of independent particles, without local fields or spin–orbit coupling. The free electrons' damping isn't calculated, but taken as 0.1 eV. The transitions between bands are smeared by 0.1 eV, and their lifetimes, which would smooth peaks and dips, are left out.", "A reflectance is a flat surface's at normal incidence, and the colour is that of its mirror reflection in daylight. They and ε are means over polarisations. The film is free-standing and has that mean ε, and the sunlight is AM1.5G. The sphere is far smaller than the wavelength, and a value for a range is a mean over photon energy.", "r²SCAN puts the filled d bands of Au too high, so any transitions from them begin too low, in a true metal by some tenths of an eV.", "The lowest plasmon is taken as the first energy at which ε₁ rises through zero with an ε₂ under 2, or under 5 if that zero is sharp. The strongest peak of energy loss can lie far higher. Over 8 eV ε₁ often grazes zero, so the plasmon can be many eV wide, and another zero could have counted. Its energy hasn't been tested against measurement."], "caution": "The crystal's structure or ground state is in some doubt; see the notes after the results.", "values": {"unscreened_plasma_energy_of_free_electrons_eV": 4.68, "least_unscreened_plasma_energy_over_polarisations_eV": 4.24, "polarisation_of_plasmon_and_onset": "along a", "lowest_plasmon_eV": 11.22, "interband_onset_eV": null, "reflectance_percent": {"450 nm": 70, "550 nm": 70, "633 nm": 69, "650 nm": 69}, "permittivity_at_633_nm": {"ε1": -14, "ε2": 28}, "interband_ε2": {"0.5 eV": 94, "0.75 eV": 66, "1 eV": 44, "1.25 eV": 36, "1.5 eV": 37, "2 eV": 27, "3 eV": 10, "5 eV": 4.8}, "plasmonic_quality_−ε1/ε2_at_633_nm": 0.5, "colour_CIELAB": {"L*": 87, "a*": -1, "b*": 0, "C*": 1}, "sunlight_absorbed_by_an_opaque_piece_percent": 29, "daylight_through_a_10_nm_film_percent": 16, "width_of_hyperbolic_range_eV": 0.0, "absorption_of_a_small_sphere_in_water_um2_per_um3": {"400 to 700 nm": 12, "700 to 1350 nm": 3.6}, "mean_interband_ε2_from_800_to_2500_nm": 51}, "structure": {"cell": {"a": 11.293, "b": 8.631, "c": 5.506}, "sites": [["Au", "4a", 0, 0.0697, 0], ["Au", "8b", 0.1422, 0.4335, 0.4887], ["Sn", "8b", 0.1764, 0.1381, 0.659], ["Ge", "4a", 0, 0.347, 0.1443]], "relaxed_in": "r²SCAN", "starting_structure": "a calculated one from the Alexandria database"}, "ground_state": {"method": "r²SCAN", "program": "dft", "energy_above_hull_meV_per_atom": 76, "magnetic_order": "none"}, "notes_on_the_results": {"notes": ["The free electrons' plasma energy is 4.68 eV (5.4 along a, 4.2 along b and 4.3 along c). The plasmon is given for light polarised along a, where the crystal conducts best. With the transitions between bands, the lowest plasmon lies at 11.22 eV, where that polarisation's ε₁ rises through zero and ε₂, with the free electrons' part, is 1.4.", "For light polarised along a, the ε₂ of the transitions between bands is already over 1 at 0.3 eV, the lowest energy that is looked at, so no onset is given. A clear window, in which it stays under 1 just above the plasmon, is looked for only where the plasmon lies under 5 eV.", "At 633 nm, depending on the polarisation, it reflects 70% along a, 71% along b and 66% along c, a contrast of 5 points.", "The absorption of a small sphere of it in water has no strong, clear peak between 0.5 and 5 eV, but rises to 112 μm² per μm³ by 5 eV. The sphere's plasmon needs ε₁ near −3.5 and a small ε₂.", "The remaining notes are on the crystal's structure and ground state.", "Started from a learned potential's guess instead, DFT relaxes the crystal into another form, with space group Cmcm and 21.88 Å³ per atom, which is 28 meV per atom lower, and which the energy above the hull doesn't count."]}, "run_times": {"this_property": ["r²SCAN single point with independent-particle optics (12 atoms, 240 k-points, 120-point k-mesh for the optics, 176 bands, k·p interpolation between the k-points): 3.3 min on 4 vCPUs (Intel Xeon)."]}}